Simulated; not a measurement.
{"formula": "BaCa2BiAs", "space_group": "P4mm", "property": "relaxed structure and formation energy", "method": {"name": "r²SCAN+rVV10", "program": "our DFT code"}, "notes": ["A learned potential took the relaxation's first steps, and DFT finished it. No distortion of lower symmetry was looked for, except any that an order of spins or orbitals brings, so the crystal may be unstable against one.", "The values with spin–orbit coupling rest on a further run, with no atom moved. All the others leave it out. In our tests on six compounds, our DFT code and VASP differed by 0.01 eV per atom on average in the coupling's effect on the formation energy.", "The hull is built from a list of measured and predicted phases of these elements, in the same method. Most of those were relaxed by a learned potential and then loosely by DFT, which in a few left the potential's cell as it was.", "Without spin–orbit coupling, which lowers free atoms of Tl, Pb, Bi and Po, the cohesive energy is too high.", "The formation energy is relative to bcc Ba, fcc Ca, rhombohedral Bi and grey As.", "Our list of phases has no other structure of this formula, so none was compared.", "Without spin–orbit coupling, the gap in r²SCAN+rVV10 of a compound of Pb, Bi or Po can be far wider than the real one, as it is in PbTe and Bi₂Te₃.", "With spin–orbit coupling a gap in r²SCAN+rVV10 is usually too narrow, so it needn't be nearer the real one than the gap without."], "structure": {"cell": {"a": 5.318, "c": 7.054}, "sites": [["Ba", "1a", 0, 0, 0], ["Ca", "2c", 0.5, 0, 0.4284], ["Bi", "1b", 0.5, 0.5, 0.1457], ["As", "1a", 0, 0, 0.5571]], "relaxed_in": "r²SCAN+rVV10", "before_relaxation": {"source": "a calculated one from the Alexandria database", "space_group": "P4mm", "cell": {"a": 5.348, "c": 7.207}, "sites": [["Ba", "1a", 0, 0, 0], ["Ca", "2c", 0.5, 0, 0.4287], ["Bi", "1b", 0.5, 0.5, 0.1468], ["As", "1a", 0, 0, 0.5605]]}}, "values": {"formation_energy_eV_per_atom": -1.173, "energy_above_hull_meV_per_atom": 101, "cohesive_energy_eV_per_atom": 3.63, "band_gap_eV": 1.61, "gap_is_direct": false, "least_direct_gap_eV": 1.75, "density_g_per_cm3": 4.17, "volume_Å3_per_atom": 39.9, "magnetic_order": "none", "formation_energy_with_spin_orbit_eV_per_atom": -1.16, "band_gap_with_spin_orbit_eV": 1.3, "least_direct_gap_with_spin_orbit_eV": 1.36, "dimensions_of_bonding": 3, "is_polar": true, "nearest_neighbours_Å": {"Ca–As": 2.81, "Ba–As": 3.12, "Ca–Bi": 3.32}, "neighbours": {"Ba": "1 As at 3.12 Å and 4 Bi at 3.90 Å [1 more As at 3.93 Å]", "Ca": "2 As at 2.81 Å (142° apart) and 2 Bi at 3.32 Å [CaAs₂Bi₂, with angles of 101, 106 and 142°]", "Bi": "4 Ca at 3.32 Å and 4 Ba at 3.90 Å", "As": "4 Ca at 2.81 Å and 1 Ba at 3.12 Å [AsCa₄Ba square pyramid]"}, "shortest_distances_of_other_pairs_Å": {"Ca–Ca": 3.76}, "lowest_mixture_of_other_formulas": [{"formula": "BaCa2As2", "space_group": "P-3m1", "share_of_atoms": 0.5, "formation_energy_eV_per_atom": -1.415, "structure_is_by_analogy": true}, {"formula": "BaCa2Bi2", "space_group": "P-3m1", "share_of_atoms": 0.5, "formation_energy_eV_per_atom": -1.133, "structure_is_by_analogy": true}], "energy_above_that_mixture_meV_per_atom": 101}, "notes_on_the_results": {"notes": ["No moments survive from a start with parallel spins.", "The band gap is indirect, from R to Γ. The least direct gap lies at Γ."], "on_the_method": {"known_error": "On compounds with a large volume per atom in our tests, it missed measured formation enthalpies by 0.06 eV per atom and volumes by 1.7% on average. Its competing phases and elements may have used any of our builds. Put on one zero, their energies agreed within 0.13 meV per atom in nine of ten, but about one magnetic run in fifty ended in another state."}}, "run_times": {"relaxation_and_ground_state": ["The learned potential PET-MAD, first guess at the structure, which DFT may not use (5 atoms): 16 s on 4 vCPUs (AMD EPYC).", "Our DFT code, r²SCAN+rVV10 single point, 2 runs (5 atoms): 7 s (36 k-points) and 10 s (75 k-points, spin-polarised) on 4 vCPUs (AMD EPYC).", "Our DFT code, r²SCAN+rVV10 relaxation, 2 runs (5 atoms): 17 s (75 k-points, 7 steps) and 22 s (192 k-points, 5 steps) on 4 vCPUs (AMD EPYC).", "Our DFT code, r²SCAN+rVV10 single point with band energies, 2 runs (5 atoms, 54 k-points): 8 s (bands at 7 k-points) and 13 s (bands at 40 k-points) on 4 vCPUs (AMD EPYC).", "Our DFT code, r²SCAN+rVV10+SOC single point with band energies (5 atoms, 36 k-points, bands at 9 k-points): 14 s on 4 vCPUs (AMD EPYC).", "Our DFT code, r²SCAN+rVV10+SOC single point with band energies (5 atoms, 36 k-points, with a search for the band edges over many further k-points): 8 s on 16 vCPUs (AMD EPYC).", "Together these used 9.3 vCPU-minutes."]}}